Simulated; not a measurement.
{"material": "Cu₃Au(111) on RuO₂(100) (rutile structure)", "family": "metal films on metallic oxides", "design": {"metal": "Cu3Au(111)", "substrate": "RuO2(100)"}, "interface": "Cu₃Au(111) on RuO₂(100) (rutile structure)", "metal_structure": "L1₂", "model": "A clean film on a clean face, at 0 K. It is strained to a common cell with at least six of its atoms to a layer, and never to a smaller one or a multiple of that, even where the two lattices match, so it usually meets the face at many different sites. The work of adhesion is the work to part them, or twice the metal's surface energy if that is less. The contact angle follows from it by the Young–Dupré equation.", "method": "r²SCAN+rVV10 with PAW at 450 eV, in the DFT code. The learned potential PET-MAD searched for the face's reconstruction and the film's placing, and DFT relaxed the lowest that it found, with the ceramic's lower half held and the film's outer layers rigid. There is no dipole correction. Each material's crystal and surface energy, and an insulator's band edges, were calculated once beforehand, and aren't among this design's timed runs.", "check_against_measurements": {"summary": "No measurement of wetting was found for these crystals, so the values are unchecked. On insulating oxides and halides, the same method's changes were 0.73 J/m² off, against 0.84 for predicting none.", "properties": {}}, "warnings": ["The film is perfectly ordered, and none of its elements is let gather at a face. Its contact angle is only formal."], "caution": "Some of these results are doubtful; see the notes after them.", "work_of_adhesion_J_per_m2": 1.72, "work_to_part_J_per_m2": 1.72, "work_to_part_before_sides_relax_J_per_m2": 2.35, "work_to_part_by_PET_MAD_J_per_m2": 1.19, "given_back_as_sides_relax_J_per_m2": {"film": 0.09, "ceramic": 0.54}, "contact_angle_degrees": 87, "metal_surface_energy_J_per_m2": 1.63, "ceramic_surface_energy_mean_of_both_faces_J_per_m2": 2.04, "first_layer_above_highest_ceramic_atom_angstrom": 1.51, "first_layer_to_nearest_ceramic_atom": {"Au–O": {"least_angstrom": 2.4, "mean_angstrom": 2.55, "film_atoms": 4, "film_atoms_near_the_least": 4, "near_means_within_angstrom": 0.35}, "Au–Ru": {"least_angstrom": 2.96, "mean_angstrom": 3.08, "film_atoms": 4, "film_atoms_near_the_least": 4, "near_means_within_angstrom": 0.35}, "Cu–O": {"least_angstrom": 1.89, "mean_angstrom": 2.07, "film_atoms": 12, "film_atoms_near_the_least": 10, "near_means_within_angstrom": 0.35}, "Cu–Ru": {"least_angstrom": 2.61, "mean_angstrom": 2.88, "film_atoms": 12, "film_atoms_near_the_least": 7, "near_means_within_angstrom": 0.35}}, "in_the_top_angstrom_of_a_cell_of_the_bare_face": "1 O and 1 Ru", "area_angstrom2": 97.1, "film_principal_strains": [0.0584, -0.0415], "angle_as_laid_between_film_shortest_in_plane_bond_and_face_shortest_repeat_degrees": 0.0, "k_mesh": [5, 2, 1], "crystals": ["RuO₂ is indexed in P42/mnm, with a = 4.467 Å, c = 3.104 Å, as DFT relaxed it. It started from the Crystallography Open Database's entry 9007541, which PET-MAD relaxed first.", "Cu₃Au is indexed in Pm-3m, with a = 3.716 Å, as DFT relaxed it. It started from the Crystallography Open Database's entry 9013496, which PET-MAD relaxed first."], "structure_relaxed_by_PET_MAD": {"cell_angstrom": [[-4.467, 3.104, 0.0], [-8.934, -15.519, 0.0], [0.0, 0.0, 27.585]], "elements": ["O", "O", "O", "O", "O", "O", "O", "Ru", "Ru", "Ru", "Ru", "Ru", "Ru", "Ru", "O", "O", "O", "O", "O", "O", "O", "O", "O", "O", "O", "O", "O", "O", "Ru", "Ru", "Ru", "Ru", "Ru", "Ru", "Ru", "O", "O", "O", "O", "O", "O", "O", "O", "O", "O", "O", "O", "O", "O", "Ru", "Ru", "Ru", "Ru", "Ru", "Ru", "Ru", "O", "O", "O", "O", "O", "O", "O", "O", "O", "O", "O", "O", "O", "O", "Ru", "Ru", "Ru", "Ru", "Ru", "Ru", "Ru", "O", "O", "O", "O", "O", "O", "O", "Cu", "Cu", "Cu", "Cu", "Cu", "Cu", "Cu", "Cu", "Cu", "Cu", "Cu", "Cu", "Au", "Au", "Au", "Au", "Cu", "Cu", "Cu", "Cu", "Cu", "Cu", "Cu", "Cu", "Cu", "Cu", "Cu", "Cu", "Au", "Au", "Au", "Au", "Cu", "Cu", "Cu", "Cu", "Cu", "Cu", "Cu", "Cu", "Cu", "Cu", "Cu", "Cu", "Au", "Au", "Au", "Au", "Cu", "Cu", "Cu", "Cu", "Cu", "Cu", "Cu", "Cu", "Cu", "Cu", "Cu", "Cu", "Au", "Au", "Au", "Au"], "positions_angstrom": [[-11.786, -12.414, 5.5], [-7.319, -12.414, 5.5], [-7.319, -6.206, 5.5], [-7.319, -9.31, 5.5], [-7.319, -3.102, 5.5], [-2.852, 0.001, 5.5], [-2.852, -3.102, 5.5], [-11.242, -10.862, 6.453], [-6.775, -10.862, 6.453], [-6.775, -4.654, 6.453], [-6.775, -7.758, 6.453], [-6.775, -1.551, 6.453], [-2.308, 1.553, 6.453], [-2.308, -1.551, 6.453], [-10.261, -12.415, 7.292], [-10.261, -9.311, 7.292], [-5.794, -6.207, 7.292], [-5.794, -9.311, 7.292], [-5.794, -3.103, 7.292], [-1.327, 0.001, 7.292], [-5.794, 0.001, 7.292], [-8.065, -13.967, 7.823], [-8.065, -10.863, 7.823], [-8.065, -4.655, 7.823], [-8.065, -7.759, 7.823], [-3.598, -4.655, 7.823], [-3.598, 1.552, 7.823], [-3.598, -1.552, 7.823], [-8.934, -12.415, 8.686], [-8.934, -9.311, 8.686], [-4.467, -6.207, 8.686], [-8.934, -6.207, 8.686], [-4.467, -3.104, 8.686], [0.0, 0.0, 8.686], [-4.467, 0.0, 8.686], [-9.803, -10.863, 9.564], [-9.803, -7.76, 9.564], [-5.336, -4.656, 9.564], [-5.336, -7.76, 9.564], [-5.336, -1.552, 9.564], [-9.803, -13.967, 9.564], [-5.336, 1.552, 9.564], [-12.05, -12.417, 10.112], [-7.586, -12.407, 10.104], [-7.581, -6.196, 10.068], [-7.598, -9.303, 10.089], [-7.568, -3.116, 10.078], [-3.114, -0.004, 10.108], [-3.124, -3.122, 10.115], [-11.16, -10.857, 10.977], [-6.7, -10.842, 10.961], [-6.657, -4.661, 10.932], [-6.719, -7.741, 10.939], [-6.692, -1.584, 10.974], [-2.221, 1.546, 10.986], [-2.228, -1.561, 10.98], [-10.285, -12.408, 11.838], [-10.296, -9.282, 11.806], [-5.785, -6.241, 11.74], [-5.825, -9.261, 11.763], [-5.751, -3.134, 11.748], [-1.339, -0.003, 11.826], [-5.839, -0.022, 11.82], [-12.486, -10.844, 12.412], [-8.04, -10.792, 12.395], [-7.942, -4.653, 12.351], [-8.049, -7.648, 12.384], [-3.552, -4.796, 12.432], [-3.574, 1.515, 12.417], [-3.564, -1.589, 12.418], [-8.927, -12.36, 13.184], [-8.963, -9.202, 13.154], [-4.556, -6.37, 13.22], [-9.016, -6.031, 13.201], [-4.479, -3.207, 13.168], [0.001, -0.016, 13.192], [-4.52, -0.056, 13.193], [-9.904, -10.783, 14.079], [-9.86, -7.613, 13.965], [-5.413, -4.77, 13.948], [-5.738, -7.84, 14.125], [-5.406, -1.672, 13.974], [-9.761, -13.95, 14.093], [-5.501, 1.589, 14.093], [-9.244, 3.748, 15.688], [-13.695, -9.482, 15.782], [-13.64, -4.193, 15.745], [-9.29, -1.675, 15.758], [-9.224, 1.237, 15.751], [-13.666, -11.922, 15.78], [-13.616, -6.708, 15.697], [-9.251, -4.203, 15.764], [-6.973, 2.306, 15.409], [-15.891, -7.812, 15.395], [-11.496, -5.462, 15.534], [-11.59, 0.042, 15.71], [-7.148, -0.39, 15.636], [-16.071, -10.449, 15.604], [-11.528, -8.276, 15.629], [-11.656, -2.668, 15.669], [-7.772, 0.917, 17.792], [-16.697, -9.201, 17.792], [-12.228, -6.858, 17.772], [-12.254, -1.396, 17.832], [-7.8, -1.786, 17.813], [-7.778, 3.542, 17.697], [-12.23, -9.612, 17.772], [-12.218, -4.167, 17.779], [-10.046, 2.477, 17.823], [-14.539, -10.74, 17.85], [-14.485, -5.331, 17.828], [-10.048, -2.963, 17.841], [-10.02, -0.229, 17.814], [-5.542, 2.069, 17.779], [-14.481, -8.024, 17.806], [-9.999, -5.724, 17.779], [-10.71, 1.091, 19.94], [-15.176, -12.1, 19.94], [-15.176, -6.668, 19.94], [-10.71, -4.34, 19.94], [-6.242, 0.704, 19.94], [-15.176, -9.384, 19.94], [-10.71, -7.056, 19.94], [-10.71, -1.624, 19.94], [-8.476, -0.46, 19.94], [-17.41, -10.548, 19.94], [-12.943, -8.22, 19.94], [-12.943, -2.788, 19.94], [-8.476, 2.255, 19.94], [-12.943, -10.936, 19.94], [-12.943, -5.504, 19.94], [-8.476, -3.176, 19.94], [-9.22, 3.678, 22.085], [-13.687, -9.513, 22.085], [-13.687, -4.082, 22.085], [-9.22, -1.754, 22.085], [-9.22, 0.962, 22.085], [-13.688, -12.229, 22.085], [-13.688, -6.797, 22.085], [-9.22, -4.47, 22.085], [-6.987, 2.126, 22.085], [-15.921, -7.961, 22.085], [-11.454, -5.634, 22.085], [-11.454, -0.202, 22.085], [-6.987, -0.59, 22.085], [-15.921, -10.677, 22.085], [-11.454, -8.349, 22.085], [-11.454, -2.918, 22.085]]}, "structure_relaxed_by_DFT": {"cell_angstrom": [[-4.467, 3.104, 0.0], [-8.934, -15.519, 0.0], [0.0, 0.0, 27.585]], "elements": ["O", "O", "O", "O", "O", "O", "O", "Ru", "Ru", "Ru", "Ru", "Ru", "Ru", "Ru", "O", "O", "O", "O", "O", "O", "O", "O", "O", "O", "O", "O", "O", "O", "Ru", "Ru", "Ru", "Ru", "Ru", "Ru", "Ru", "O", "O", "O", "O", "O", "O", "O", "O", "O", "O", "O", "O", "O", "O", "Ru", "Ru", "Ru", "Ru", "Ru", "Ru", "Ru", "O", "O", "O", "O", "O", "O", "O", "O", "O", "O", "O", "O", "O", "O", "Ru", "Ru", "Ru", "Ru", "Ru", "Ru", "Ru", "O", "O", "O", "O", "O", "O", "O", "Cu", "Cu", "Cu", "Cu", "Cu", "Cu", "Cu", "Cu", "Cu", "Cu", "Cu", "Cu", "Au", "Au", "Au", "Au", "Cu", "Cu", "Cu", "Cu", "Cu", "Cu", "Cu", "Cu", "Cu", "Cu", "Cu", "Cu", "Au", "Au", "Au", "Au", "Cu", "Cu", "Cu", "Cu", "Cu", "Cu", "Cu", "Cu", "Cu", "Cu", "Cu", "Cu", "Au", "Au", "Au", "Au", "Cu", "Cu", "Cu", "Cu", "Cu", "Cu", "Cu", "Cu", "Cu", "Cu", "Cu", "Cu", "Au", "Au", "Au", "Au"], "positions_angstrom": [[-11.786, -12.414, 5.5], [-7.319, -12.414, 5.5], [-7.319, -6.206, 5.5], [-7.319, -9.31, 5.5], [-7.319, -3.102, 5.5], [-2.852, 0.001, 5.5], [-2.852, -3.102, 5.5], [-11.242, -10.862, 6.453], [-6.775, -10.862, 6.453], [-6.775, -4.654, 6.453], [-6.775, -7.758, 6.453], [-6.775, -1.551, 6.453], [-2.308, 1.553, 6.453], [-2.308, -1.551, 6.453], [-10.261, -12.415, 7.292], [-10.261, -9.311, 7.292], [-5.794, -6.207, 7.292], [-5.794, -9.311, 7.292], [-5.794, -3.103, 7.292], [-1.327, 0.001, 7.292], [-5.794, 0.001, 7.292], [-8.065, -13.967, 7.823], [-8.065, -10.863, 7.823], [-8.065, -4.655, 7.823], [-8.065, -7.759, 7.823], [-3.598, -4.655, 7.823], [-3.598, 1.552, 7.823], [-3.598, -1.552, 7.823], [-8.934, -12.415, 8.686], [-8.934, -9.311, 8.686], [-4.467, -6.207, 8.686], [-8.934, -6.207, 8.686], [-4.467, -3.104, 8.686], [0.0, 0.0, 8.686], [-4.467, 0.0, 8.686], [-9.803, -10.863, 9.564], [-9.803, -7.76, 9.564], [-5.336, -4.656, 9.564], [-5.336, -7.76, 9.564], [-5.336, -1.552, 9.564], [-9.803, -13.967, 9.564], [-5.336, 1.552, 9.564], [-12.056, -12.418, 10.099], [-7.593, -12.405, 10.092], [-7.582, -6.198, 10.058], [-7.599, -9.295, 10.081], [-7.574, -3.116, 10.063], [-3.12, -0.003, 10.092], [-3.134, -3.122, 10.106], [-11.172, -10.86, 10.969], [-6.702, -10.838, 10.947], [-6.659, -4.66, 10.915], [-6.717, -7.738, 10.945], [-6.701, -1.581, 10.96], [-2.222, 1.545, 10.97], [-2.239, -1.561, 10.97], [-10.28, -12.41, 11.811], [-10.297, -9.29, 11.775], [-5.783, -6.229, 11.724], [-5.818, -9.268, 11.743], [-5.756, -3.12, 11.725], [-1.335, -0.009, 11.792], [-5.838, -0.022, 11.787], [-12.476, -10.847, 12.392], [-8.027, -10.794, 12.366], [-7.928, -4.651, 12.331], [-8.035, -7.663, 12.369], [-3.54, -4.779, 12.418], [-3.552, 1.517, 12.38], [-3.56, -1.586, 12.396], [-8.919, -12.356, 13.16], [-8.963, -9.205, 13.114], [-4.538, -6.377, 13.201], [-8.99, -6.022, 13.198], [-4.489, -3.2, 13.144], [0.0, -0.031, 13.164], [-4.519, -0.043, 13.155], [-9.916, -10.776, 14.046], [-9.839, -7.611, 13.934], [-5.417, -4.768, 13.906], [-5.753, -7.838, 14.092], [-5.421, -1.661, 13.944], [-9.737, -13.958, 14.062], [-5.54, 1.596, 14.051], [-9.274, 3.779, 15.651], [-13.719, -9.462, 15.747], [-13.662, -4.204, 15.714], [-9.305, -1.687, 15.705], [-9.253, 1.268, 15.713], [-13.682, -11.908, 15.749], [-13.62, -6.722, 15.651], [-9.282, -4.202, 15.737], [-6.997, 2.319, 15.347], [-15.905, -7.818, 15.364], [-11.509, -5.46, 15.49], [-11.605, 0.045, 15.614], [-7.172, -0.369, 15.555], [-16.079, -10.452, 15.51], [-11.537, -8.293, 15.555], [-11.686, -2.661, 15.561], [-7.768, 0.909, 17.72], [-16.691, -9.206, 17.709], [-12.218, -6.864, 17.696], [-12.241, -1.408, 17.747], [-7.791, -1.794, 17.725], [-7.776, 3.547, 17.622], [-12.228, -9.616, 17.703], [-12.205, -4.168, 17.703], [-10.054, 2.491, 17.754], [-14.548, -10.729, 17.782], [-14.482, -5.341, 17.756], [-10.049, -2.958, 17.761], [-10.021, -0.229, 17.726], [-5.55, 2.083, 17.708], [-14.482, -8.023, 17.738], [-9.992, -5.732, 17.705], [-10.704, 1.092, 19.846], [-15.171, -12.099, 19.846], [-15.171, -6.668, 19.846], [-10.704, -4.34, 19.846], [-6.237, 0.704, 19.846], [-15.171, -9.384, 19.846], [-10.704, -7.056, 19.846], [-10.704, -1.624, 19.846], [-8.471, -0.46, 19.846], [-17.405, -10.548, 19.846], [-12.938, -8.22, 19.846], [-12.938, -2.788, 19.846], [-8.471, 2.256, 19.846], [-12.938, -10.936, 19.846], [-12.938, -5.504, 19.846], [-8.471, -3.176, 19.846], [-9.215, 3.678, 21.991], [-13.682, -9.513, 21.991], [-13.682, -4.081, 21.991], [-9.215, -1.753, 21.991], [-9.215, 0.962, 21.991], [-13.682, -12.229, 21.991], [-13.682, -6.797, 21.991], [-9.215, -4.469, 21.991], [-6.982, 2.126, 21.991], [-15.916, -7.961, 21.991], [-11.449, -5.633, 21.991], [-11.449, -0.202, 21.991], [-6.982, -0.59, 21.991], [-15.916, -10.677, 21.991], [-11.449, -8.349, 21.991], [-11.449, -2.917, 21.991]]}, "notes_on_the_results": {"known_limit": "There is no Hubbard U, and no spin unless the metal is a magnet, so the oxide's metal ions at the cut face may be poorly described. "}, "run_times": ["search of a film's placings with PET-MAD (148 atoms): 165 s on 16 vCPUs (AMD EPYC).", "r²SCAN+rVV10 relaxation of a slab, 5 runs (64 to 148 atoms): 41 to 889 s each on 16 vCPUs (AMD EPYC, Intel Xeon)."]}